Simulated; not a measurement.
{"formula": "SrSi(AsO4)2", "space_group": "C2/m", "property": "relaxed structure and formation energy", "method": {"name": "r²SCAN", "program": "dft", "known_error": "On oxides and halides in our tests, it missed measured formation enthalpies by 0.07 eV per atom and volumes by 1% on average. Its competing phases and elements may have used any of our builds. Put on one zero, their energies agreed within 0.13 meV per atom in nine of ten, but about one magnetic run in fifty ended in another state."}, "notes": ["The hull is built from a list of measured and predicted phases of these elements, in the same method. Most of those were relaxed by a learned potential and then loosely by DFT, which in a few left the potential's cell as it was.", "A label such as O1 counts that element's sites, in the structure's order.", "Our list of phases has no other structure of this formula, so none was compared.", "The gap in r²SCAN is typically 20 to 30% too narrow, by our tests."], "caution": "Some of these results are doubtful; see the notes after them.", "structure": {"cell": {"a": 7.902, "b": 5.207, "c": 7.33, "beta": 93.94}, "sites": [["Sr", "2a", 0, 0, 0], ["Si", "2c", 0, 0, 0.5], ["As", "4i", 0.3672, 0, 0.6992], ["O", "4i", 0.2198, 0, 0.5239], ["O", "4i", 0.3104, 0, 0.9123], ["O", "8j", 0.0066, 0.2365, 0.3214]], "relaxed_in": "r²SCAN", "before_relaxation": {"source": "a guess, made by putting other elements into a structure that a learned potential had relaxed, and scaling its cell", "space_group": "C2/m", "cell": {"a": 7.945, "b": 5.289, "c": 7.337, "beta": 93.11}, "sites": [["Sr", "2a", 0, 0, 0], ["Si", "2c", 0, 0, 0.5], ["As", "4i", 0.3652, 0, 0.7056], ["O", "4i", 0.2293, 0, 0.5233], ["O", "4i", 0.3017, 0, 0.9148], ["O", "8j", 0.0092, 0.24, 0.3098]]}}, "values": {"formation_energy_eV_per_atom": -2.135, "energy_above_hull_meV_per_atom": 71, "cohesive_energy_eV_per_atom": 5.05, "band_gap_eV": 4.3, "gap_is_direct": false, "least_direct_gap_eV": 4.45, "density_g_per_cm3": 4.34, "volume_Å3_per_atom": 12.54, "magnetic_order": "none", "dimensions_of_bonding": 3, "is_polar": false, "nearest_neighbours_Å": {"As–O": 1.65, "Si–O": 1.73, "Sr–O": 2.58}, "neighbours": {"Sr": "10 O (2 at 2.58, 4 at 2.66 and 4 at 3.05 Å)", "Si": "6 O (2 at 1.73 and 4 at 1.80 Å) [SiO₆ octahedron, angles 86 to 94°]", "As": "4 O (1 at 1.65, 1 at 1.67 and 2 at 1.71 Å) [AsO₄ tetrahedron, angles 106 to 120°]", "O1": "1 As at 1.67 Å and 1 Si at 1.73 Å (As–O–Si 136°)", "O2": "1 As at 1.65 Å and 3 Sr (1 at 2.58 and 2 at 3.05 Å)", "O3": "1 As at 1.71 Å, 1 Si at 1.80 Å (As–O–Si 131°) and 1 Sr at 2.66 Å"}, "shortest_distances_of_other_pairs_Å": {"Sr–Si": 3.67}, "lowest_mixture_of_other_formulas": [{"formula": "SrAs2O6", "space_group": "P6_3/mcm", "share_of_atoms": 0.75, "formation_energy_eV_per_atom": -1.934, "structure_is_from": "the Materials Project"}, {"formula": "SiO2", "space_group": "P3_221", "share_of_atoms": 0.25, "formation_energy_eV_per_atom": -3.021, "structure_is_from": "the Materials Project"}], "energy_above_that_mixture_meV_per_atom": 71}, "notes_on_the_results": {"notes": ["A learned potential took the relaxation's first steps, and DFT finished it. Its relaxation looked for no distortion of lower symmetry, except any that an order of spins or orbitals brings. A separate calculation of its harmonic phonons, in the same method, gave an imaginary mode. That may mean that the crystal would distort at 0 K. These values are for the structure as given.", "Through its 10 O, Sr shares edges with 6 Sr, 2 Si and 4 As, and corners with 2 As. Through its 6 O, Si shares edges with 2 Sr, and corners with 6 As. Through its 4 O, As shares edges with 2 Sr, and corners with 1 Sr and 3 Si.", "The formation energy is relative to fcc Sr (ferromagnetic in r²SCAN, unlike the real metal; the moments lower that metal by about 8 meV per Sr atom), diamond Si, black As (not its usual form) and O₂ molecules.", "No moments survive from a start with parallel spins.", "The band gap is indirect, from the zone-boundary point k = (1, 0, 0) to Γ. The least direct gap lies at Γ. Here k is in the reciprocal axes of the conventional cell."]}, "run_times": {"relaxation_and_ground_state": ["The learned potential PET-MAD, first guess at the structure, which DFT may not use (12 atoms): 16 s on 4 vCPUs (AMD EPYC).", "r²SCAN single point, 2 runs (12 atoms): 16 s (64 k-points, spin-polarised) and 18 s (288 k-points) on 4 vCPUs (AMD EPYC).", "r²SCAN relaxation (12 atoms, 64 k-points, 5 steps): 16 s on 4 vCPUs (AMD EPYC).", "r²SCAN single point with band energies (12 atoms, 64 k-points, bands at 125 k-points): 8 s on 16 vCPUs (AMD EPYC).", "r²SCAN single point with band energies, 2 runs (12 atoms, 64 k-points): 11 s (bands at 10 k-points) and 13 s (bands at 20 k-points) on 4 vCPUs (AMD EPYC).", "Together these used 8.1 vCPU-minutes."]}}